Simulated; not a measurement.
{"formula": "CsK2Fe3(P2O7)2Cl", "space_group": "P-1", "property": "electric field gradients and quadrupole couplings", "method": {"name": "r²SCAN+U (U = 2.5 eV on Fe)", "program": "dft", "known_error": "In our tests on 74 crystals, none a known magnet or with a U, 83 quadrupole couplings lay typically 10% from the measured ones, but small ones can be far off, and in four salts with nearly degenerate d orbitals Fe's Mössbauer splittings were mostly 1.6 to 3 times too large."}, "notes": ["The gradients are for atoms at rest. Vzz is the tensor's principal value of largest size. A coupling is the size of eQVzz/h, for the isotope's tabulated quadrupole moment Q (Stone, IAEA, INDC(NDS)-0833, 2021). A site's number counts its element's sites in the structure's order.", "The gradients are those of the magnetic state, whose order, uneven filling of the orbitals or slight distortion can give a site a gradient or an asymmetry that the structure's symmetry forbids. Where it makes a site's atoms differ, the largest is given. An NQR line leaves out the hyperfine field of that order, which would split it.", "The remaining notes are on the crystal's structure and ground state.", "In our tests on oxides, the gap in r²SCAN with a U missed measured ones by 0.5 eV on average, and was about as often too wide as too narrow.", "r²SCAN+U can choose the wrong magnetic order, or give one to a crystal that really has none."], "caution": "Some of these results are doubtful; see the notes after them.", "values": {"sites": {"Cs": {"Vzz_1e21_V_per_m2": 8.6, "asymmetry": 0.49, "isotope": "133Cs", "quadrupole_coupling_size_MHz": 0.713, "highest_NQR_line_MHz": 0.149}, "K": {"Vzz_1e21_V_per_m2": 1.67, "asymmetry": 0.88, "isotope": "39K", "quadrupole_coupling_size_MHz": 2.44, "highest_NQR_line_MHz": 1.37}, "Fe1": {"Vzz_1e21_V_per_m2": 15.7, "asymmetry": 0.43}, "Fe2": {"Vzz_1e21_V_per_m2": 12.6, "asymmetry": 0.91}, "P1": {"Vzz_1e21_V_per_m2": 6.16, "asymmetry": 0.2}, "P2": {"Vzz_1e21_V_per_m2": 6.02, "asymmetry": 0.53}, "O1": {"Vzz_1e21_V_per_m2": 8.86, "asymmetry": 0.32, "isotope": "17O", "quadrupole_coupling_size_MHz": 5.48, "highest_NQR_line_MHz": 1.61}, "O2": {"Vzz_1e21_V_per_m2": 8.51, "asymmetry": 0.39, "isotope": "17O", "quadrupole_coupling_size_MHz": 5.27, "highest_NQR_line_MHz": 1.54}, "O3": {"Vzz_1e21_V_per_m2": 9.05, "asymmetry": 0.18, "isotope": "17O", "quadrupole_coupling_size_MHz": 5.6, "highest_NQR_line_MHz": 1.67}, "O4": {"Vzz_1e21_V_per_m2": 11.8, "asymmetry": 0.54, "isotope": "17O", "quadrupole_coupling_size_MHz": 7.32, "highest_NQR_line_MHz": 2.09}, "O5": {"Vzz_1e21_V_per_m2": 9.09, "asymmetry": 0.13, "isotope": "17O", "quadrupole_coupling_size_MHz": 5.63, "highest_NQR_line_MHz": 1.68}, "O6": {"Vzz_1e21_V_per_m2": 9.36, "asymmetry": 0.21, "isotope": "17O", "quadrupole_coupling_size_MHz": 5.79, "highest_NQR_line_MHz": 1.72}, "O7": {"Vzz_1e21_V_per_m2": 8.8, "asymmetry": 0.31, "isotope": "17O", "quadrupole_coupling_size_MHz": 5.45, "highest_NQR_line_MHz": 1.6}, "Cl": {"Vzz_1e21_V_per_m2": 7.75, "asymmetry": 0.2, "Vzz_axis": "towards a neighbouring Fe", "isotope": "35Cl", "quadrupole_coupling_size_MHz": 15.3, "highest_NQR_line_MHz": 7.7}}}, "structure": {"cell": {"a": 5.331, "b": 7.61, "c": 9.647, "alpha": 79.94, "beta": 76.11, "gamma": 89.6}, "sites": [["Cs", "1a", 0, 0, 0], ["K", "2i", 0.1472, 0.5907, 0.6699], ["Fe", "1e", 0.5, 0.5, 0], ["Fe", "2i", 0.1714, 0.1093, 0.588], ["P", "2i", 0.3671, 0.7107, 0.2988], ["P", "2i", 0.4152, 0.0936, 0.2513], ["O", "2i", 0.0844, 0.6986, 0.3836], ["O", "2i", 0.1713, 0.0866, 0.3763], ["O", "2i", 0.3397, 0.9089, 0.6925], ["O", "2i", 0.4067, 0.9054, 0.1931], ["O", "2i", 0.4192, 0.2315, 0.1203], ["O", "2i", 0.425, 0.5752, 0.2], ["O", "2i", 0.4513, 0.2916, 0.6017], ["Cl", "1c", 0, 0.5, 0]], "relaxed_in": "r²SCAN+U (U = 2.5 eV on Fe)", "starting_structure": "a measured one from the Crystallography Open Database"}, "ground_state": {"method": "r²SCAN+U", "program": "dft", "energy_above_hull_meV_per_atom": 0, "magnetic_order": "antiferromagnetic"}, "notes_on_the_results": {"notes": ["By Löwdin's projections, Cl's p orbital along the axis of Vzz holds 1.84 electrons, and the two across it 1.92 each on average. These counts move charge from anions to cations, so they compare only between sites with like neighbours, and to about 0.03 electron. In our tests an imbalance of under 0.2 electron followed the gradient poorly.", "Where the asymmetry is near 1, Vzz's sign and axis say little.", "The remaining notes are on the crystal's structure and ground state.", "The electrons with a U may settle in several states, and this is the lowest that a search found in this cell."]}, "run_times": {"this_property": ["r²SCAN+U single point with electric field gradients (50 atoms, 64 k-points, spin-polarised): 3.5 min on 16 vCPUs (AMD EPYC).", "r²SCAN+U single point (50 atoms, 64 k-points, spin-polarised): 4.3 min on 16 vCPUs (AMD EPYC).", "Together these used 2.1 vCPU-hours."]}}